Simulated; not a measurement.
{"material": "Al3Zr", "structure_type": "D023", "space_group": "I4/mmm (139)", "method": "Plane-wave PAW DFT, on a perfect, fully ordered crystal. r²SCAN, PBEsol and RPBE each relaxed it at 0 K within its space group, and searched its primitive cell for a lower electronic or magnetic state. Each keeps its own lattice. The main method is r²SCAN, whose lattice and moments any further method takes, with no such search. Spin–orbit coupling is left out unless it's named. The linearised Boltzmann equation was solved with harmonic phonons and their couplings from density-functional perturbation theory. It leaves out thermal expansion, anharmonicity, defects, and scattering by other electrons or by spins. A mean resistivity is that of the mean conductivity. A mean free path is the Fermi surface's ρλ over the resistivity, unless it's weighted by the current.", "lab_check": "This method missed its lab check. At room temperature the main method differed from the measured phonon-limited resistivities of 10 compounds by a factor of 1.6 on average (7 too low). Studies of one compound can differ by 70%. It differed from 16 less certain values, most of which include defects' resistance, by a factor of 1.9 on average (15 too low).", "conventional_cell_by_method": {"r²SCAN": {"a_A": 4.0016, "c_A": 17.2244}, "PBEsol": {"a_A": 3.9855, "c_A": 17.174}, "RPBE": {"a_A": 4.0425, "c_A": 17.4326}}, "primitive_cell_in_r²SCAN": {"vectors_A": [[-2.0008, 2.0008, 8.6122], [2.0008, -2.0008, 8.6122], [2.0008, 2.0008, -8.6122]], "fractional_sites": [["Zr", 0.1187, 0.1187, 0.0], ["Zr", 0.8813, 0.8813, 0.0], ["Al", 0.0, 0.5, 0.5], ["Al", 0.5, 0.0, 0.5], ["Al", 0.25, 0.75, 0.5], ["Al", 0.75, 0.25, 0.5], ["Al", 0.3745, 0.3745, 0.0], ["Al", 0.6255, 0.6255, 0.0]]}, "by_method": {"r²SCAN": {"resistivity_uohm_cm": {"295 K": {"along a": 8.35, "along c": 16.4, "mean": 9.99}, "373 K": {"along a": 11.1, "along c": 21.8, "mean": 13.3}, "673 K": {"along a": 21.4, "along c": 42.3, "mean": 25.6}}, "at_295_K": {"mean_free_path_nm": {"along a": 19.5, "along c": 18.5}, "current_weighted_mean_free_path_nm": {"along a": 20.5, "along c": 19.7}}, "on_the_0_K_Fermi_surface": {"electron_phonon_coupling": 0.184, "transport_coupling": {"along a": 0.196, "along c": 0.203}, "log_mean_phonon_meV": 26.5, "squared_plasma_energy_eV2": {"along a": 23.5, "along c": 12.6}}}, "PBEsol": {"resistivity_uohm_cm": {"295 K": {"along a": 8.09, "along c": 16.5, "mean": 9.75}, "373 K": {"along a": 10.7, "along c": 21.9, "mean": 12.9}, "673 K": {"along a": 20.7, "along c": 42.6, "mean": 25.0}}, "at_295_K": {"mean_free_path_nm": {"along a": 19.7, "along c": 18.5}, "current_weighted_mean_free_path_nm": {"along a": 20.6, "along c": 19.9}}, "on_the_0_K_Fermi_surface": {"electron_phonon_coupling": 0.172, "transport_coupling": {"along a": 0.177, "along c": 0.185}, "log_mean_phonon_meV": 26.1, "squared_plasma_energy_eV2": {"along a": 22.5, "along c": 11.7}}}, "RPBE": {"resistivity_uohm_cm": {"295 K": {"along a": 9.01, "along c": 18.4, "mean": 10.8}, "373 K": {"along a": 11.9, "along c": 24.3, "mean": 14.4}, "673 K": {"along a": 22.9, "along c": 46.9, "mean": 27.6}}, "at_295_K": {"mean_free_path_nm": {"along a": 18.2, "along c": 17.1}, "current_weighted_mean_free_path_nm": {"along a": 19.1, "along c": 18.5}}, "on_the_0_K_Fermi_surface": {"electron_phonon_coupling": 0.18, "transport_coupling": {"along a": 0.186, "along c": 0.195}, "log_mean_phonon_meV": 24.9, "squared_plasma_energy_eV2": {"along a": 21.6, "along c": 11.2}}}, "r²SCAN with spin–orbit coupling": {"resistivity_uohm_cm": {"295 K": {"along a": 8.37, "along c": 16.5, "mean": 10.0}, "373 K": {"along a": 11.1, "along c": 21.9, "mean": 13.3}, "673 K": {"along a": 21.5, "along c": 42.4, "mean": 25.7}}, "at_295_K": {"mean_free_path_nm": {"along a": 19.4, "along c": 18.4}, "current_weighted_mean_free_path_nm": {"along a": 20.4, "along c": 19.7}}, "on_the_0_K_Fermi_surface": {"electron_phonon_coupling": 0.184, "transport_coupling": {"along a": 0.196, "along c": 0.203}, "log_mean_phonon_meV": 26.5, "squared_plasma_energy_eV2": {"along a": 23.5, "along c": 12.5}}}}, "mean_resistivity_at_295_K": {"range_across_methods_as_percent_of_their_mean": 11.0, "over_copper's_in_the_same_functional": {"r²SCAN": 6.02, "PBEsol": 6.01, "RPBE": 5.81, "r²SCAN with spin–orbit coupling": 6.04}}, "convergence_in_r²SCAN_at_295_K": {"meshes": {"electrons": [20, 20, 20], "phonons": [4, 4, 4], "scattering": [16, 16, 16]}, "compared_with": "only a scattering mesh of half the divisions", "largest_change_of_the_resistivity_along_an_axis_percent": 0.8}, "run_times": ["r²SCAN relaxation of the crystal, with a search for lower electronic states, in the DFT code (8 atoms): 38 s on one H200.", "PBEsol relaxation of the crystal, with a search for lower electronic states, in the DFT code (8 atoms): 242 s on 32 vCPUs (AMD EPYC).", "RPBE relaxation of the crystal, with a search for lower electronic states, in the DFT code (8 atoms): 169 s on 32 vCPUs (AMD EPYC).", "r²SCAN phonons and phonon-limited resistivity, in the DFT code, 2 runs (8 atoms): 2,783 to 3,480 s each on 32 vCPUs (AMD EPYC).", "PBEsol phonons and phonon-limited resistivity, in the DFT code, 2 runs (8 atoms): 1,192 to 2,322 s each on 32 vCPUs (AMD EPYC).", "RPBE phonons and phonon-limited resistivity, in the DFT code, 2 runs (8 atoms): 1,938 to 2,548 s each on 32 vCPUs (AMD EPYC).", "phonons and phonon-limited resistivity in the DFT code, with no result as it passed its time limit, 2 runs: 18,004 s each on 32 vCPUs (AMD EPYC).", "r²SCAN with spin–orbit coupling phonons and phonon-limited resistivity, in the DFT code, 2 runs (8 atoms): 597 to 811 s each on one H200."]}